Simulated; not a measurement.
{"formula": "MgTe2", "space_group": "Pnnm", "property": "effective masses", "method": {"name": "r²SCAN+rVV10 without spin–orbit coupling or phonons, as the bare bands' conductivity masses, averaged over each edge's carriers at 300 K", "program": "The DFT code and BoltzTraP2 26.3.1", "known_error": "In our tests against HSE06 with spin–orbit coupling, r²SCAN's mean masses were 8% off for the electrons of 12 semiconductors and 13% off for the holes of nine, which were mostly too light."}, "notes": ["A carrier's mass is the harmonic mean over directions.", "The distance to the next band is the least at one k-point, among the states within 0.1 eV of the edge.", "Spin–orbit coupling splits a degenerate valence top, and can make the holes' density-of-states mass lighter.", "Coordinates of k are in the reciprocal axes of the conventional cell.", "The remaining notes are on the crystal's structure and ground state.", "Without spin–orbit coupling, a narrow gap in r²SCAN+rVV10 of a compound of Sb, Te, Hg or Tl can be too wide as well as too narrow."], "caution": "The crystal's structure or ground state is in some doubt; see the notes after the results.", "structure": {"cell": {"a": 5.784, "b": 7.071, "c": 4.404}, "sites": [["Mg", "2a", 0, 0, 0], ["Te", "4g", 0.1909, 0.3826, 0]], "relaxed_in": "r²SCAN+rVV10", "starting_structure": "a calculated one from the Alexandria database"}, "values": {"electron_mass_mₑ": 0.44, "electron_masses_by_direction_mₑ": {"along b": 0.33, "along c": 0.43, "along a": 0.72}, "electron_density_of_states_mass_mₑ": 1.6, "effective_density_of_conduction_states_at_300_K_per_cm3": 5.1e+19, "conduction_bottom_at": "near k = (0, 0.39, 0)", "distance_to_the_next_conduction_band_eV": 0.04, "hole_mass_mₑ": 0.52, "hole_masses_by_direction_mₑ": {"along c": 0.26, "along a": 0.71, "along b": 2.5}, "hole_density_of_states_mass_mₑ": 1.2, "effective_density_of_valence_states_at_300_K_per_cm3": 3.2e+19, "valence_top_at": "zone-boundary point k = (0, 0.5, 0)", "distance_to_the_next_valence_band_eV": 0.0}, "ground_state": {"method": "r²SCAN+rVV10", "program": "dft", "energy_above_hull_meV_per_atom": 45, "magnetic_order": "none"}, "notes_on_the_results": {"notes": ["Two bands meet at the valence top, to within 5 meV.", "The remaining notes are on the crystal's structure and ground state.", "The crystal lies 45 meV per atom above another structure of this formula, a measured one (COD 4031808) in space group Pa-3."]}, "run_times": {"this_property": ["r²SCAN+rVV10 single point with band energies, 2 runs (6 atoms, 48 k-points): 6 s (bands at 1 k-point) and 9 s (bands at 60 k-points) on 4 vCPUs (AMD EPYC).", "r²SCAN+rVV10 single point with band energies, 5 runs (6 atoms, 48 k-points): from 8 s (bands at 274 k-points) to 10 s (bands at 254 k-points) on 16 vCPUs (AMD EPYC), summing to 45 s.", "BoltzTraP2, band interpolation and Boltzmann transport (6 atoms, 4 bands, 812 irreducible k-points): 25 s on 4 vCPUs (AMD EPYC).", "Together these used 15 vCPU-minutes."]}}